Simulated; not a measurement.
{"formula": "BaSiF6", "space_group": "R-3m", "property": "point defect", "of": {"defect": "K on Ba's site"}, "method": {"name": "r²SCAN supercell at one k-point, searched from several starting structures in PBEsol, corrected for its size, and set against HSE06's band edges", "program": "VASP 6.6.1, with our DFT code for the band edges and the permittivity, and pydefect 0.10.1 for the correction", "known_error": "Twenty-four acceptors' levels were 0.26 eV from measured ones on average, and mostly too deep; formation energies were 0.5 eV off for Schottky and Frenkel pairs, nearly all in halides, and a like calculation of neutral oxygen vacancies was 0.8 eV off."}, "notes": ["Charges from +1 to −1 were calculated, in a supercell of 64 atoms whose images lie 9.5 Å apart. There, at one mean-value k-point, away from Γ, VASP relaxed eight defect structures with PBEsol, and then, with r²SCAN, the best at each charge that the defect held. A relaxation stops, often at its first step in the second functional, once it is predicted to gain under 4 meV more in the first or 8 meV in the second, and that gain is counted. One that runs out of steps may have up to 50 meV left. The size correction (after Kumagai and Oba) uses a static permittivity of 7.1 to 7.4 by axis.", "Only the nearest neighbours are listed, so longer bonds may be left out.", "The remaining notes are on the crystal's structure and ground state.", "The gap of a halide in r²SCAN is typically 25 to 35% too narrow, by our tests."], "caution": "Some of these results are doubtful; see the notes after them.", "structure": {"cell": {"a": 7.199, "c": 6.981}, "sites": [["Ba", "3a", 0, 0, 0], ["Si", "3b", 0, 0, 0.5], ["F", "18h", 0.1099, 0.8901, 0.643]], "relaxed_in": "r²SCAN", "starting_structure": "a measured one from the Crystallography Open Database"}, "values": {"stable_charges": null, "transition_levels": null, "formation_energy_with_fermi_level_at_valence_band_top_eV": null, "formation_energy_with_fermi_level_in_mid_gap_eV": null}, "ground_state": {"method": "r²SCAN", "program": "our DFT code", "energy_above_hull_meV_per_atom": 0, "magnetic_order": "none"}, "notes_on_the_results": {"notes": ["The band edges are HSE06's, by our DFT code, 10.2 eV apart. Aligned by the mean electrostatic potential, HSE06's valence-band top lies 1.15 eV below r²SCAN's, and its conduction-band bottom 0.25 eV above r²SCAN's, whose gap is 8.77 eV with the supercell's settings. Unless it is said below, a deep level stays put while those edges move, so its depth changes by that edge's shift.", "The defect's levels aren't settled, since at a charge of +1 a run didn't finish or didn't settle.", "The study goes on without counting those runs of the defect, so none of the numbers below is settled. That leaves no calculated state at a charge of +1, though one there may be stable. It may lie far lower, so any formation energy below may be far too high, and any charge beyond those that were calculated is a guess. As the Fermi level rises through the gap, the defect's charge goes from 0 to −1. (0/−1) lies 2.16 eV above the valence-band top and 8.01 eV below the conduction-band bottom: its hole traps itself on a single F (one with 1 Ba, 1 K and 1 Si neighbours). That comes from the closed shell's own orbital, counted from the band edge, which avoids the self-interaction that spreads such a carrier. This level moves with that edge, so HSE06's shift is no part of its depth.", "At a charge of −1, it has 12 F at 2.83 to 2.92 Å, where Ba had 12 F at 2.79 to 2.84 Å. At a charge of 0 the defect has the trapped hole. 91% of its orbital is on one F. The F's bond to Si, of 1.68 Å, lengthens by 0.42 Å, its bond to Ba, of 2.78 Å, lengthens by 0.11 Å, and its bond to K, of 2.91 Å, lengthens by 0.01 Å. The F moves 0.22 Å relative to those neighbours.", "Formation energy, not settled: −2.19 eV with the Fermi level in mid-gap (0.73 eV at the valence-band top and −7.27 eV at the conduction-band bottom), under the conditions of growth that favour the defect most, with chemical potentials, counted from the elements at 0 K, of −5.84 eV for K and −11.64 eV for Ba, in equilibrium with F₂ gas at 1000 K and 1 bar, solid SiF₄ from the Materials Project and solid K₂SiF₆ from the Materials Project. Where the energy is below zero, the defect would form until it had moved the Fermi level.", "At a charge of 0 the defect can capture an electron from the conduction-band bottom, which frees 8.01 eV. Its luminescence isn't settled, since its levels aren't, so these numbers are only for information. The atoms then move, by 4.1 amu^½ Å in mass-weighted distance, and give 2.32 eV to phonons, so the emission peaks at 5.69 eV. Of that relaxation, 0.64 eV is the correction for the cell's size, mostly for the ions' polarisation beyond it. The motion and its forces are only those within the cell. By the forces that set off that motion, the phonons' mean energy is 51 meV, and so the Huang–Rhys factor is 46. That makes the band 0.81 eV wide at half its height in the cold, and 0.93 eV at 300 K. The two states' parabolas cross 3.5 eV up, which is the classical barrier to capture without light. Any error in HSE06's gap passes into these energies.", "At a charge of +1 at least one starting structure didn't settle, or rearranged the whole cell, and is left out."]}, "run_times": {"this_property": ["Our DFT code, r²SCAN single point (8 atoms, 100 k-points): 5 s on 4 vCPUs (AMD EPYC).", "Our DFT code, HSE06 single point (8 atoms, 54 k-points): 10 s on 16 vCPUs (AMD EPYC).", "Our DFT code, r²SCAN single point with band energies (8 atoms, 160 k-points, bands at 4 k-points): 6 s on 4 vCPUs (AMD EPYC).", "Our DFT code, r²SCAN DFPT Γ-point phonons, permittivity and Born charges with their ground state (8 atoms, 100 k-points, further k-points of its own for the field's response): 11 s on 16 vCPUs (AMD EPYC).", "pydefect, finite-size charge corrections, 13 runs: 2 to 3 s each on 4 vCPUs (AMD EPYC), summing to 29 s.", "Its runs, timed or not, include those on the perfect crystal, and any on an element, but not those behind its hull of competing phases."]}}